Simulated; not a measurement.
{"formula": "BiTaO4", "space_group": "Cm", "property": "refractive index and optical absorption", "method": {"name": "r²SCAN with spin–orbit coupling, by independent particles, with the shift that would give HSE06's gap without the coupling, and without excitons, local fields or phonons", "program": "dft", "known_error": "In our tests it missed 15 measured gaps of compounds of Tl, Pb or Bi by 0.4 eV on average, mostly too low, and eight refractive indices were 4% too high."}, "notes": ["Each transition is smeared by 0.1 eV, which limits how well an onset is placed.", "The onsets share the error of HSE06's gap. In our tests on 35 oxides of early transition metals to which it gave over 4 eV, HSE06's gap was always wider than the measured one, mostly an edge of absorption, by 1.0 eV on average.", "The remaining notes are on the crystal's structure and ground state.", "With spin–orbit coupling a gap in r²SCAN is usually too narrow, so it needn't be nearer the real one than the gap without."], "caution": "The crystal's structure or ground state is in some doubt; see the notes after the results.", "structure": {"cell": {"a": 11.804, "b": 3.92, "c": 3.974, "beta": 94.68}, "sites": [["Bi", "2a", 0, 0, 0], ["Ta", "2a", 0.2856, 0, 0.6418], ["O", "2a", 0.1245, 0, 0.6462], ["O", "2a", 0.2853, 0, 0.1779], ["O", "2a", 0.4601, 0, 0.7612], ["O", "2a", 0.8194, 0, 0.6981]], "relaxed_in": "r²SCAN", "starting_structure": "a calculated one from the Alexandria database"}, "values": {"refractive_index_at_long_wavelengths": 2.16, "electronic_permittivity": 4.68, "refractive_index_at_589_nm": 2.23, "refractive_index_at_589_nm_by_polarisation": {"at 11° from c": 2.2, "along b": 2.24, "at 16° from a": 2.27}, "birefringence_at_long_wavelengths": 0.056, "birefringence_at_589_nm": 0.065, "abbe_number": 23, "onset_of_direct_absorption_at_1_per_μm_eV": 4.44, "onset_above_band_gap_eV": 0.52, "onset_of_direct_absorption_at_10_per_μm_eV": 4.58, "direct_absorption_at_589_nm_per_μm": 0, "efficiency_of_an_ideal_solar_cell_0.5_μm_thick_by_direct_absorption_percent": 0.0}, "ground_state": {"method": "r²SCAN", "program": "dft", "energy_above_hull_meV_per_atom": 87, "magnetic_order": "none"}, "notes_on_the_results": {"notes": ["Every transition is moved up by 0.86 eV, which without the coupling would make the least direct gap 4.75 eV, as in HSE06. The coupling narrows r²SCAN's least direct gap by 0.31 eV, to 3.58 eV, which the shift makes 4.44 eV. It narrows r²SCAN's band gap by 0.27 eV, and the same change turns the 4.19 eV in HSE06 into 3.92 eV.", "The polarisations' onsets lie close together: their spread, from where one reaches 1 per μm to where all do, is 0.02 eV.", "Up to 11 eV, the mean ε₂, smoothed by 0.1 eV, has a peak of 7.5 at 6.6 eV.", "Without the coupling, by the same functional and shift, absorption would reach 1 per μm at 4.81 eV, which is 0.62 eV above its band gap of 4.19 eV; the spread between polarisations would be 0.31 eV; the index at 589 nm would be 2.20; the Abbe number would be 25.9; a film's efficiency would be 0.0%.", "The remaining notes are on the crystal's structure and ground state.", "The crystal lies 87 meV per atom above another structure of this formula, a measured one (COD 1532721) in space group Pnna.", "Without spin–orbit coupling, a wide gap in r²SCAN of an oxide of Bi is typically within about 10% of the measured edge of absorption."]}, "run_times": {"this_property": ["r²SCAN single point (6 atoms, 100 k-points): 7 s on 4 vCPUs (AMD EPYC).", "HSE06 single point with band energies (6 atoms, 60 k-points, bands at 5 k-points): 10 s on 16 vCPUs (AMD EPYC).", "r²SCAN+SOC single point with band energies (6 atoms, 100 k-points, with a search for the band edges over many further k-points): 9 s on 16 vCPUs (AMD EPYC).", "r²SCAN+SOC single point with independent-particle optics (6 atoms, 189 k-points, 12,096-point k-mesh for the optics, 102 bands): 8.4 min on 16 vCPUs (AMD EPYC).", "r²SCAN single point with independent-particle optics (6 atoms, 189 k-points, 12,096-point k-mesh for the optics, 51 bands): 89 s on 16 vCPUs (AMD EPYC).", "r²SCAN single point with independent-particle optics (6 atoms, 200 k-points, 100-point k-mesh for the optics, 51 bands, k·p interpolation between the k-points): 27 s on 4 vCPUs (AMD EPYC).", "Together these used 2.8 vCPU-hours."]}}